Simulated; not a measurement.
{"material": "amorphous SiO₂/largely crystalline HfO₂ with an oxide layer of 75% Gd and 25% Mg", "family": "dipole layers between amorphous silica and largely crystalline hafnia", "design": {"dopant": "Gd", "codopant": "Mg", "share": 25}, "added_cations_1e14_per_cm2": {"Gd": 5.44, "Mg": 1.81}, "method": "Learned potentials made this structure. NEP89 quenched the two films, and PET-MAD relaxed them, and then, with every mass set to 25 u, melted the middle of the stack at 5000 K, held it at 3200 K for 4.5 ps, cooled it to 1400 K in 9 ps and then to 100 K, and relaxed it. r²SCAN in VASP at 420 eV (PAW, Γ point, dipole correction) then relaxed it for up to 12 steps, towards 0.12 eV/Å. Atoms tagged 0 stayed where the potentials put them, and those tagged 2 moved as one body. A threshold shift is the vacuum step of a blank, which is the same stack with a layer of HfO₂, less this stack's. The learned potential is poor for open 4f shells, so it melted Y in place of Gd, and only the DFT relaxation tells the two apart. There Gd is trivalent, with its 4f electrons held in the core, so their levels are left out of the gap. Our DFT code has no PAW file of Eu, Gd or Yb with 4f in the core, so VASP calculated these cells. The undoped ones are our DFT code's.", "check_against_measurements": "This method missed its check: for six elements, differences between mean shifts were 0.32 V off, where 0.25 was allowed and predicting no change gives 0.44. That supports a large change's direction, and not its size. The other quantities are unchecked. Measured with Gd alone, in other stacks: about −0.35 V from a cap of unknown dose, though +0.11 V without the gate's silicon overlayer (Caraveo-Frescas et al., Applied Physics Letters, 2012).", "limits": "There is no silicon channel, gate metal or fixed charge, and the layer was put at the interface by hand. The potentials have no explicit long-range electrostatics. PET-MAD's energies favour large dipoles more than r²SCAN's do, so it probably exaggerates differences between layers. The slab's free faces can set its gap. The melt's height is fixed by an assumed volume for each oxide, which the added thickness mostly repeats.", "note": "This is one small glass. Its step scatters from glass to glass by 0.6 to 1.2 V, depending on the layer, so only the mean of many is a prediction. A state's shares are of its weight inside VASP's PAW spheres, and another division would give other shares.", "zero_of_the_shifts": "The blank only adds HfO₂ to HfO₂, which should shift nothing, yet its vacuum step lies 0.26 ± 0.05 V from that of the stack with no layer, for an unknown cause. So the zero of these shifts is unsure by about that much, and those from the blank were mostly more negative than the measured ones.", "threshold_shift_of_all_cells_V": {"mean": -0.456, "standard_error": 0.075, "cells": 126, "mean_from_the_stack_with_no_layer": -0.186}, "r2SCAN": {"vacuum_step_hafnia_less_silica_eV": -4.011, "slab_gap_eV": 2.062, "highest_filled_state_shares": {"O": 0.98, "Si": 0.01, "Hf": 0.0, "Gd": 0.01, "Mg": 0.0}, "lowest_empty_state_shares": {"O": 0.15, "Si": 0.0, "Hf": 0.84, "Gd": 0.0, "Mg": 0.0}, "threshold_shift_V": 2.154, "largest_force_left_eV_per_angstrom": 0.081, "dopants": {"Gd": {"effective_coordination_number": 4.96, "oxygen_bond_angstrom": 2.284, "share_of_its_oxygens_on_Si": 0.36, "share_of_its_oxygens_on_Hf": 0.56}, "Mg": {"effective_coordination_number": 4.5, "oxygen_bond_angstrom": 2.091, "share_of_its_oxygens_on_Si": 0.12, "share_of_its_oxygens_on_Hf": 0.75}}, "Si_O_Si_bridges": 43, "oxygens_on_one_Si": 10, "O_O_bonds": 0}, "structure_from_the_learned_potentials": {"cell_angstrom": [10.5, 10.5, 29.0], "elements": "O O Si O Si O O O O O Si Si O O O O O O O Si O O Si O O O O O Si O O O O Si O Si O Si O O Si O O O Si O O O Si O Si Si Si Si Si O O O O O O O O O Si Si Si Si O Si O Si Hf O O O Hf Hf O O O O O O Hf Hf O O O O O O O O O O O O O O O Hf Hf O O Hf Hf O O Hf Hf O O O Hf O O Hf Hf Hf O Hf O O O O O Hf O O Hf Hf O Hf O O O O Hf Hf O O Hf Hf O O Gd Gd O Gd O O O O O O Mg O Gd Gd Gd Mg O", "tags": "0001001101111000001110110011010100000101011001001011111111001111100000001122122121212221211112212222221121111222212211221121211222112111121211121111111111111111111", "positions_angstrom": [[3.497, 2.172, 6.234], [4.709, 10.22, 8.561], [0.591, 2.062, 8.596], [7.442, 2.568, 9.134], [2.102, 1.363, 6.244], [1.678, 7.81, 5.136], [0.643, 2.242, 10.204], [6.405, 3.996, 12.952], [9.574, 1.588, 8.252], [8.481, 0.588, 10.561], [6.622, 3.859, 9.635], [10.012, 5.754, 12.107], [5.344, 3.605, 10.535], [1.025, 2.388, 5.579], [9.637, 4.157, 6.327], [4.038, 8.484, 5.788], [7.383, 0.137, 8.203], [5.687, 0.768, 6.394], [5.277, 8.291, 10.334], [3.154, 5.362, 11.547], [9.916, 6.266, 10.552], [10.448, 8.305, 8.869], [4.642, 1.018, 9.597], [7.654, 4.612, 10.642], [1.365, 6.654, 7.517], [8.922, 6.267, 7.947], [7.902, 7.773, 9.857], [2.448, 7.985, 9.755], [2.509, 8.99, 5.894], [7.34, 1.178, 12.909], [2.26, 10.498, 5.369], [3.743, 4.641, 12.847], [4.19, 7.248, 8.165], [8.236, 1.189, 9.071], [9.948, 6.637, 5.601], [6.011, 10.142, 7.535], [7.526, 5.428, 5.907], [4.004, 7.466, 9.735], [5.747, 3.474, 6.309], [9.626, 1.524, 14.392], [4.978, 2.168, 6.848], [7.108, 9.238, 11.886], [0.278, 4.226, 12.129], [4.911, 2.234, 8.491], [9.001, 5.64, 6.456], [6.576, 6.624, 11.94], [5.216, 6.1, 6.269], [1.629, 1.094, 7.792], [1.322, 3.19, 11.313], [0.963, 3.523, 7.956], [7.225, 5.139, 12.093], [9.301, 7.137, 9.296], [8.049, 1.331, 14.379], [6.203, 3.762, 14.555], [6.725, 7.93, 10.987], [4.136, 6.06, 10.484], [2.091, 6.436, 12.053], [2.469, 4.121, 10.672], [6.573, 4.87, 8.362], [2.074, 9.091, 7.447], [9.889, 3.034, 17.531], [3.442, 1.319, 10.56], [1.928, 2.341, 12.57], [5.878, 0.841, 10.753], [7.205, 0.312, 11.532], [6.244, 4.941, 6.755], [4.938, 7.596, 6.797], [1.471, 7.997, 8.442], [6.199, 8.6, 7.069], [1.042, 6.544, 5.918], [1.518, 5.007, 5.634], [0.704, 3.779, 6.354], [9.671, 9.61, 19.713], [0.282, 8.078, 19.036], [6.348, 6.51, 22.049], [9.848, 3.987, 21.859], [6.392, 4.403, 19.554], [8.098, 5.394, 22.341], [8.094, 9.273, 23.795], [7.689, 2.68, 19.373], [6.348, 3.985, 21.857], [8.275, 5.121, 20.229], [2.848, 6.509, 22.05], [1.192, 4.917, 15.073], [4.597, 5.395, 22.341], [1.096, 0.147, 22.327], [8.101, 6.834, 23.861], [6.203, 1.274, 17.384], [9.847, 1.266, 22.041], [4.72, 0.048, 20.254], [8.043, 0.217, 20.265], [9.731, 10.238, 17.823], [4.524, 5.268, 20.263], [4.595, 9.274, 23.799], [4.598, 6.834, 23.864], [0.978, 2.686, 19.684], [6.345, 9.238, 21.845], [4.596, 4.02, 23.81], [9.848, 6.512, 22.039], [4.596, 1.579, 23.855], [9.848, 9.24, 21.843], [6.348, 7.984, 23.431], [2.965, 6.258, 19.37], [2.853, 4.324, 18.46], [2.848, 9.235, 21.845], [6.607, 6.356, 16.794], [9.728, 6.473, 19.607], [3.041, 1.328, 18.655], [4.9, 2.812, 14.757], [1.096, 5.395, 22.34], [9.848, 7.982, 23.426], [1.098, 4.021, 23.812], [1.097, 1.578, 23.858], [9.811, 6.043, 17.69], [2.848, 7.984, 23.432], [2.847, 1.261, 22.039], [7.812, 7.941, 16.467], [6.347, 1.122, 19.383], [9.848, 2.728, 23.439], [6.347, 2.727, 23.437], [5.08, 2.743, 19.672], [1.739, 6.581, 14.012], [8.096, 4.02, 23.813], [2.594, 6.696, 17.512], [2.846, 3.985, 21.856], [7.471, 2.77, 15.107], [8.32, 7.976, 19.932], [4.596, 0.145, 22.325], [1.093, 6.833, 23.861], [6.347, 1.262, 22.043], [6.347, 9.618, 16.515], [2.957, 2.975, 19.857], [8.097, 1.578, 23.859], [2.916, 9.86, 19.502], [1.053, 10.448, 20.171], [6.753, 4.404, 17.607], [1.106, 5.712, 20.16], [1.096, 9.273, 23.797], [3.196, 8.262, 16.259], [8.097, 0.148, 22.326], [5.214, 7.758, 16.67], [4.449, 10.102, 15.969], [6.182, 8.194, 19.892], [2.847, 2.727, 23.435], [1.182, 8.001, 15.518], [6.43, 9.549, 18.541], [4.071, 1.684, 16.45], [0.771, 2.876, 14.267], [2.284, 9.589, 17.667], [0.988, 4.618, 17.17], [3.443, 7.458, 14.528], [6.288, 5.225, 15.207], [6.327, 6.504, 18.885], [4.017, 8.031, 19.634], [7.542, 0.073, 15.263], [10.443, 6.879, 13.178], [7.896, 2.84, 17.19], [8.627, 5.289, 12.855], [4.325, 2.68, 12.111], [0.822, 1.312, 17.81], [10.04, 8.212, 16.798], [9.556, 3.167, 19.929], [1.901, 2.267, 16.146]]}, "structure_after_r2SCAN": {"cell_angstrom": [10.5, 10.5, 29.0], "elements": "O O Si O Si O O O O O Si Si O O O O O O O Si O O Si O O O O O Si O O O O Si O Si O Si O O Si O O O Si O O O Si O Si Si Si Si Si O O O O O O O O O Si Si Si Si O Si O Si Hf O O O Hf Hf O O O O O O Hf Hf O O O O O O O O O O O O O O O Hf Hf O O Hf Hf O O Hf Hf O O O Hf O O Hf Hf Hf O Hf O O O O O Hf O O Hf Hf O Hf O O O O Hf Hf O O Hf Hf O O Gd Gd O Gd O O O O O O Mg O Gd Gd Gd Mg O", "tags": "0001001101111000001110110011010100000101011001001011111111001111100000001122122121212221211112212222221121111222212211221121211222112111121211121111111111111111111", "positions_angstrom": [[3.497, 2.172, 6.234], [4.709, 10.22, 8.561], [0.591, 2.062, 8.596], [7.434, 2.563, 9.177], [2.102, 1.363, 6.244], [1.678, 7.81, 5.136], [0.636, 2.254, 10.204], [6.402, 4.054, 12.938], [9.574, 1.588, 8.252], [8.47, 0.593, 10.57], [6.625, 3.872, 9.633], [10.028, 5.78, 12.095], [5.338, 3.643, 10.537], [1.025, 2.388, 5.579], [9.637, 4.157, 6.327], [4.038, 8.484, 5.788], [7.383, 0.137, 8.203], [5.687, 0.768, 6.394], [5.28, 8.317, 10.342], [3.163, 5.385, 11.52], [9.906, 6.291, 10.554], [10.448, 8.305, 8.869], [4.625, 1.02, 9.577], [7.658, 4.644, 10.635], [1.365, 6.654, 7.517], [8.922, 6.267, 7.947], [7.907, 7.802, 9.865], [2.456, 7.989, 9.753], [2.509, 8.99, 5.894], [7.309, 1.231, 12.901], [2.26, 10.498, 5.369], [3.675, 4.674, 12.865], [4.19, 7.248, 8.165], [8.236, 1.189, 9.071], [9.948, 6.637, 5.601], [6.011, 10.142, 7.535], [7.526, 5.428, 5.907], [4.013, 7.486, 9.727], [5.747, 3.474, 6.309], [9.598, 1.575, 14.404], [4.978, 2.168, 6.848], [7.092, 9.272, 11.912], [0.309, 4.256, 12.104], [4.911, 2.234, 8.491], [9.001, 5.64, 6.456], [6.619, 6.672, 11.965], [5.216, 6.1, 6.269], [1.629, 1.094, 7.792], [1.344, 3.212, 11.27], [0.963, 3.523, 7.956], [7.25, 5.18, 12.081], [9.296, 7.153, 9.279], [8.016, 1.392, 14.362], [6.182, 3.817, 14.525], [6.732, 7.969, 10.986], [4.172, 6.09, 10.5], [2.089, 6.477, 11.996], [2.487, 4.149, 10.641], [6.573, 4.87, 8.362], [2.074, 9.091, 7.447], [9.813, 3.104, 17.633], [3.418, 1.34, 10.535], [1.944, 2.371, 12.54], [5.844, 0.858, 10.768], [7.184, 0.339, 11.526], [6.244, 4.941, 6.755], [4.938, 7.596, 6.797], [1.471, 7.997, 8.442], [6.199, 8.6, 7.069], [1.042, 6.544, 5.918], [1.518, 5.007, 5.634], [0.704, 3.779, 6.354], [9.644, 9.644, 19.64], [0.272, 8.129, 19.006], [6.335, 6.581, 21.97], [9.835, 4.058, 21.78], [6.371, 4.462, 19.502], [8.084, 5.465, 22.262], [8.08, 9.345, 23.716], [7.641, 2.748, 19.364], [6.335, 4.056, 21.778], [8.257, 5.198, 20.166], [2.834, 6.58, 21.972], [1.22, 4.997, 15.037], [4.584, 5.466, 22.262], [1.083, 0.218, 22.248], [8.088, 6.906, 23.782], [6.188, 1.342, 17.369], [9.834, 1.337, 21.962], [4.698, 0.125, 20.2], [8.036, 0.276, 20.207], [9.694, 10.265, 17.769], [4.528, 5.357, 20.217], [4.582, 9.346, 23.72], [4.584, 6.905, 23.785], [0.991, 2.778, 19.662], [6.331, 9.309, 21.767], [4.582, 4.092, 23.731], [9.834, 6.583, 21.96], [4.582, 1.65, 23.777], [9.834, 9.312, 21.765], [6.335, 8.055, 23.353], [2.957, 6.317, 19.312], [2.895, 4.391, 18.443], [2.834, 9.306, 21.766], [6.585, 6.41, 16.754], [9.712, 6.535, 19.532], [3.019, 1.38, 18.64], [4.888, 2.852, 14.726], [1.083, 5.466, 22.261], [9.834, 8.053, 23.347], [1.085, 4.092, 23.733], [1.084, 1.649, 23.779], [9.784, 6.105, 17.634], [2.834, 8.055, 23.353], [2.833, 1.332, 21.961], [7.768, 8.002, 16.43], [6.333, 1.187, 19.348], [9.834, 2.799, 23.36], [6.334, 2.798, 23.358], [5.06, 2.807, 19.631], [1.802, 6.618, 13.942], [8.083, 4.092, 23.735], [2.571, 6.761, 17.478], [2.832, 4.056, 21.777], [7.445, 2.832, 15.09], [8.304, 8.032, 19.875], [4.582, 0.216, 22.246], [1.079, 6.904, 23.782], [6.334, 1.333, 21.964], [6.334, 9.642, 16.476], [2.959, 3.025, 19.821], [8.084, 1.65, 23.781], [2.9, 9.918, 19.443], [1.028, 10.508, 20.104], [6.71, 4.447, 17.57], [1.092, 5.778, 20.098], [1.082, 9.344, 23.719], [3.206, 8.317, 16.189], [8.084, 0.219, 22.247], [5.193, 7.798, 16.671], [4.439, 10.134, 15.936], [6.169, 8.237, 19.828], [2.834, 2.798, 23.356], [1.24, 8.093, 15.424], [6.407, 9.606, 18.501], [4.057, 1.743, 16.42], [0.749, 2.951, 14.192], [2.282, 9.642, 17.626], [1.025, 4.652, 17.128], [3.505, 7.479, 14.5], [6.238, 5.275, 15.196], [6.316, 6.556, 18.838], [4.01, 8.094, 19.586], [7.507, 0.145, 15.265], [10.466, 6.876, 13.203], [7.849, 2.886, 17.162], [8.655, 5.279, 12.854], [4.344, 2.658, 12.1], [0.79, 1.366, 17.794], [10.05, 8.245, 16.698], [9.539, 3.265, 19.782], [1.856, 2.416, 16.169]]}, "run_times": ["melt and quench of 2 cells with the learned potential PET-MAD, 64 runs (163 atoms): 2,871 to 4,697 s each on 4 vCPUs (AMD EPYC).", "r²SCAN relaxation in VASP, 126 runs (163 atoms): 988 to 4,144 s each on 16 vCPUs (AMD EPYC, Intel Xeon).", "HSE06 single point in VASP, 4 runs (163 atoms): 1,244 to 1,640 s each on 16 vCPUs (AMD EPYC, Intel Xeon)."]}